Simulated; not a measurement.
{"material": "Os(0001) on TiO₂(001) (brookite structure)", "family": "metal films on oxides and halides", "design": {"metal": "Os(0001)", "substrate": "brookite-TiO2(001)"}, "interface": "Os(0001) on TiO₂(001) (brookite structure)", "metal_structure": "hcp", "model": "A clean film on a clean face, at 0 K. It is strained to a common cell with at least six of its atoms to a layer, and never to a smaller one or a multiple of that, even where the two lattices match, so it usually meets the face at many different sites. The work of adhesion is the work to part them, or twice the metal's surface energy if that is less. The contact angle follows from it by the Young–Dupré equation.", "method": "r²SCAN+rVV10 with PAW at 450 eV, in the DFT code. The learned potential PET-MAD searched for the face's reconstruction and the film's placing, and DFT relaxed the lowest that it found, with the ceramic's lower half held and the film's outer layers rigid. There is no dipole correction. Each material's crystal and surface energy, and an insulator's band edges, were calculated once beforehand, and aren't among this design's timed runs.", "check_against_measurements": {"summary": "The work of adhesion was compared with published wetting, mostly read at second hand (Harding 1970, Ogino 1973, Li 1992, Gladkikh 2015, and others). Nearly all is of liquid drops, whose works were divided by 0.78, the median ratio of the liquids' measured tensions to the calculated surface energies. On 46 pairs, changes were 0.73 J/m² off, against 0.84 for predicting none, but changes of substrate alone were no better than predicting none, and Fe, Co and Ni on silica came out about 1 J/m² too low. So the least change is supported only for a change of metal. A single contact angle, fitted to all pairs, does better, at 0.60. Pairs that reacted in the laboratory were left out, though some are allowed here, such as Ti on MgO. The angle was not scored, and the height and the barrier are unchecked. Three pairs that were found later, on Y₂O₃ and BaTiO₃, were missed by 0.4 to 0.6 J/m², and leave those figures nearly as they are. Only 16 of the listed crystals were compared, so the rest are unchecked, as are films of Sb, Bi and compounds.", "properties": {"work of adhesion": {"bar": "missed, with an error in a change of 0.73 J/m² where at most 0.45 was allowed, and 73% of signs right where 80% were needed", "least_change_taken_as_resolved": "0.8 J/m²"}}, "failed": {"a work of adhesion's change between two substrates": "an error in a change of 0.68 J/m², against a bar of 0.45 and 0.60 for predicting no change"}}, "known_limit": "The work to part is the strained film's, while the metal's surface energy is the unstrained one. The contact angle, the cap on the work of adhesion and any interface energy therefore mix the two, and may be biased where the strain changes the film's area by over 5%, as it does in this cell. The size of that bias wasn't calculated.", "warnings": ["A barrier below about 1 eV may be no barrier at all, since r²SCAN's Fermi level stops near its own conduction edge, which lies up to 0.8 eV below HSE06's.", "There is no Hubbard U, and no spin unless the metal is a magnet, so electrons that pass to the oxide's cations are poorly described."], "work_of_adhesion_J_per_m2": 1.48, "work_to_part_J_per_m2": 1.48, "work_to_part_before_sides_relax_J_per_m2": 2.19, "work_to_part_by_PET_MAD_J_per_m2": 0.97, "given_back_as_sides_relax_J_per_m2": {"film": 0.09, "ceramic": 0.61}, "contact_angle_degrees": 126, "metal_surface_energy_J_per_m2": 3.64, "ceramic_surface_energy_mean_of_both_faces_J_per_m2": 1.31, "first_layer_above_highest_ceramic_atom_angstrom": 2.08, "first_layer_to_nearest_ceramic_atom": {"Os–O": {"least_angstrom": 2.06, "mean_angstrom": 2.62, "film_atoms": 8, "film_atoms_near_the_least": 4, "near_means_within_angstrom": 0.35}, "Os–Ti": {"least_angstrom": 2.8, "mean_angstrom": 3.06, "film_atoms": 8, "film_atoms_near_the_least": 6, "near_means_within_angstrom": 0.35}}, "in_the_top_angstrom_of_a_cell_of_the_bare_face": "4 O and 2 Ti", "area_angstrom2": 47.0, "film_principal_strains": [-0.0305, -0.0622], "angle_as_laid_between_film_shortest_in_plane_bond_and_face_shortest_repeat_degrees": 0.0, "k_mesh": [5, 3, 1], "electron_barrier_with_HSE06_edges_eV": 0.82, "ceramic_HSE06_gap_on_its_mesh_eV": 3.87, "barrier_range_over_the_middle_atoms_eV": 0.41, "barrier_definition": "The bulk's HSE06 conduction edge, lined up on the electrostatic potential at the slab's middle atoms, less the slab's r²SCAN+rVV10 Fermi level. The range is the span of those atoms' line-ups. That span is between single sites of a thin, relaxed slab, and isn't the mean's error. In 173 test designs the innermost atoms alone moved the mean by at most about 0.25 eV.", "bulk_HSE06_and_r2SCAN_edges_seconds_on_16_CPUs": 169, "crystals": ["TiO₂ is indexed in Pbca, with a = 5.121 Å, b = 9.170 Å, c = 5.443 Å, as DFT relaxed it. It started from the Crystallography Open Database's entry 9009087, which PET-MAD relaxed first."], "structure_relaxed_by_PET_MAD": {"cell_angstrom": [[5.121, 0.0, 0.0], [0.0, 9.17, 0.0], [0.0, 0.0, 29.642]], "elements": ["O", "O", "O", "O", "Ti", "Ti", "Ti", "Ti", "O", "O", "O", "O", "O", "O", "O", "O", "Ti", "Ti", "Ti", "Ti", "O", "O", "O", "O", "O", "O", "O", "O", "Ti", "Ti", "Ti", "Ti", "O", "O", "O", "O", "O", "O", "O", "O", "Ti", "Ti", "Ti", "Ti", "O", "O", "O", "O", "Os", "Os", "Os", "Os", "Os", "Os", "Os", "Os", "Os", "Os", "Os", "Os", "Os", "Os", "Os", "Os", "Os", "Os", "Os", "Os", "Os", "Os", "Os", "Os", "Os", "Os", "Os", "Os", "Os", "Os", "Os", "Os"], "positions_angstrom": [[0.576, 4.658, 5.5], [1.985, 0.072, 5.5], [2.926, 6.68, 5.737], [4.757, 2.095, 5.736], [3.199, 1.218, 6.2], [4.484, 5.803, 6.2], [2.072, 7.882, 6.796], [0.49, 3.297, 6.796], [2.233, 2.518, 7.031], [0.328, 7.103, 7.031], [4.106, 4.498, 7.357], [3.577, 9.082, 7.356], [1.58, 4.518, 8.391], [0.981, 9.103, 8.391], [4.853, 2.433, 8.517], [2.829, 7.018, 8.518], [4.504, 8.009, 8.71], [3.178, 3.425, 8.71], [0.709, 1.182, 9.699], [1.852, 5.767, 9.699], [0.182, 6.699, 9.786], [2.379, 2.114, 9.786], [3.502, 4.675, 9.997], [4.18, 0.09, 9.997], [0.951, 4.682, 11.138], [1.61, 0.096, 11.137], [2.772, 6.714, 11.322], [4.908, 2.13, 11.32], [3.261, 1.181, 11.396], [4.42, 5.764, 11.396], [1.882, 7.988, 12.415], [0.677, 3.403, 12.415], [2.33, 2.436, 12.576], [0.229, 7.023, 12.577], [4.154, 4.488, 12.725], [3.527, 9.074, 12.726], [1.554, 4.469, 13.887], [1.008, 9.054, 13.884], [4.914, 2.47, 14.068], [2.768, 7.055, 14.073], [4.456, 7.994, 14.145], [3.224, 3.411, 14.149], [0.746, 1.255, 15.074], [1.812, 5.839, 15.08], [0.178, 6.736, 15.354], [2.383, 2.148, 15.355], [3.472, 4.655, 15.478], [4.22, 0.073, 15.477], [3.831, 4.502, 17.504], [1.274, 4.489, 17.628], [2.545, 2.206, 17.498], [3.868, -0.083, 17.504], [0.006, 2.219, 17.64], [1.308, -0.096, 17.629], [2.576, 6.803, 17.639], [0.034, 6.792, 17.495], [2.577, 5.273, 19.733], [0.002, 5.284, 19.713], [1.293, 2.975, 19.77], [2.576, 0.699, 19.715], [3.835, 2.994, 19.745], [0.001, 0.688, 19.733], [1.285, 7.56, 19.769], [3.864, 7.579, 19.746], [3.85, 4.506, 21.987], [1.289, 4.506, 21.987], [2.57, 2.214, 21.987], [3.85, -0.078, 21.987], [0.009, 2.214, 21.987], [1.289, -0.078, 21.987], [2.57, 6.799, 21.987], [0.009, 6.799, 21.987], [2.57, 5.271, 24.142], [0.009, 5.271, 24.142], [1.289, 2.978, 24.142], [2.57, 0.686, 24.142], [3.85, 2.978, 24.142], [0.009, 0.686, 24.142], [1.289, 7.563, 24.142], [3.85, 7.563, 24.142]]}, "structure_relaxed_by_DFT": {"cell_angstrom": [[5.121, 0.0, 0.0], [0.0, 9.17, 0.0], [0.0, 0.0, 29.642]], "elements": ["O", "O", "O", "O", "Ti", "Ti", "Ti", "Ti", "O", "O", "O", "O", "O", "O", "O", "O", "Ti", "Ti", "Ti", "Ti", "O", "O", "O", "O", "O", "O", "O", "O", "Ti", "Ti", "Ti", "Ti", "O", "O", "O", "O", "O", "O", "O", "O", "Ti", "Ti", "Ti", "Ti", "O", "O", "O", "O", "Os", "Os", "Os", "Os", "Os", "Os", "Os", "Os", "Os", "Os", "Os", "Os", "Os", "Os", "Os", "Os", "Os", "Os", "Os", "Os", "Os", "Os", "Os", "Os", "Os", "Os", "Os", "Os", "Os", "Os", "Os", "Os"], "positions_angstrom": [[0.576, 4.658, 5.5], [1.985, 0.072, 5.5], [2.926, 6.68, 5.737], [4.757, 2.095, 5.736], [3.199, 1.218, 6.2], [4.484, 5.803, 6.2], [2.072, 7.882, 6.796], [0.49, 3.297, 6.796], [2.233, 2.518, 7.031], [0.328, 7.103, 7.031], [4.106, 4.498, 7.357], [3.577, 9.082, 7.356], [1.58, 4.518, 8.391], [0.981, 9.103, 8.391], [4.853, 2.433, 8.517], [2.829, 7.018, 8.518], [4.504, 8.009, 8.71], [3.178, 3.425, 8.71], [0.709, 1.182, 9.699], [1.852, 5.767, 9.699], [0.182, 6.699, 9.786], [2.379, 2.114, 9.786], [3.502, 4.675, 9.997], [4.18, 0.09, 9.997], [0.954, 4.688, 11.119], [1.607, 0.103, 11.12], [2.767, 6.719, 11.305], [4.915, 2.134, 11.305], [3.272, 1.184, 11.408], [4.411, 5.769, 11.408], [1.876, 7.998, 12.42], [0.686, 3.413, 12.42], [2.338, 2.439, 12.545], [0.224, 7.024, 12.544], [4.148, 4.49, 12.714], [3.535, 9.075, 12.714], [1.548, 4.451, 13.871], [1.016, 9.036, 13.871], [4.908, 2.456, 14.033], [2.777, 7.041, 14.033], [4.449, 7.973, 14.137], [3.236, 3.388, 14.137], [0.732, 1.242, 15.067], [1.832, 5.826, 15.066], [0.192, 6.747, 15.327], [2.372, 2.161, 15.327], [3.495, 4.667, 15.432], [4.19, 0.082, 15.433], [3.83, 4.512, 17.464], [1.265, 4.513, 17.579], [2.543, 2.214, 17.446], [3.86, -0.073, 17.464], [0.0, 2.238, 17.582], [1.304, -0.072, 17.579], [2.569, 6.823, 17.582], [0.027, 6.798, 17.445], [2.568, 5.286, 19.703], [0.01, 5.283, 19.681], [1.279, 2.992, 19.707], [2.56, 0.699, 19.681], [3.842, 2.996, 19.696], [0.002, 0.701, 19.703], [1.29, 7.577, 19.707], [3.848, 7.58, 19.696], [3.845, 4.509, 21.901], [1.285, 4.509, 21.901], [2.565, 2.217, 21.901], [3.845, -0.076, 21.901], [0.004, 2.217, 21.901], [1.285, -0.076, 21.901], [2.565, 6.802, 21.901], [0.004, 6.802, 21.901], [2.565, 5.273, 24.057], [0.004, 5.273, 24.057], [1.285, 2.981, 24.057], [2.565, 0.689, 24.057], [3.845, 2.981, 24.057], [0.004, 0.689, 24.057], [1.285, 7.566, 24.057], [3.845, 7.566, 24.057]]}, "run_times": ["search of a film's placings with PET-MAD (80 atoms): 86 s on 16 vCPUs (AMD EPYC).", "r²SCAN+rVV10 relaxation of a slab, 5 runs (32 to 80 atoms): 53 to 328 s each on 16 vCPUs (AMD EPYC, Intel Xeon).", "r²SCAN+rVV10 levels of a slab (80 atoms): 78 s on 16 vCPUs (Intel Xeon)."]}